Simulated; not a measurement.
{"formula": "YbPd2Si2", "space_group": "I4/mmm", "property": "surface energy and work function", "of": {"face": "(1 0 3)", "termination": "Pd, with Si at 0.27 Å beneath it as cut"}, "method": {"name": "r²SCAN on a slab", "program": "dft", "known_error": "In our r²SCAN tests on four faces of Fe and Ni, work functions were 0.25 to 1.0 eV too low, and Fe's mean surface energy matched measurement; other magnets' are untested."}, "notes": ["The slab was started in the crystal's magnetic order, and no other was tried at the face.", "The surface stress is rough: in our test on one face of a metal, it went from 0.8 to 1.9 N/m with the mesh and the thickness.", "The slab is bare and stoichiometric. A learned potential (PET-OMat) chose its cut and starting positions, from which r²SCAN relaxed it. A reconstruction may have been missed, and no other thickness was tried.", "The values leave out spin–orbit coupling.", "The remaining notes are on the crystal's structure and ground state.", "r²SCAN binds trivalent Yb too weakly, by about 0.6 eV for each Yb atom beyond its usual error, and divalent YbCl₂ by 0.4, in our tests against measurement. It also puts Yb's filled 4f levels too high, which narrows the gap of a compound of divalent Yb or closes it."], "caution": "The crystal's structure or ground state is in some doubt; see the notes after the results.", "values": {"surface_energy_J_per_m2": 1.26, "work_function_eV": 4.08, "tensile_surface_stress_averaged_over_directions_N_per_m": 0.7, "outer_atoms_move_out_from_slab_middle_A": {"Pd": -0.24}}, "structure": {"cell": {"a": 4.141, "c": 9.893}, "sites": [["Yb", "2a", 0, 0, 0], ["Pd", "4d", 0, 0.5, 0.25], ["Si", "4e", 0, 0, 0.3822]], "relaxed_in": "r²SCAN", "starting_structure": "a calculated one from the Materials Project", "slab": {"atoms": 25, "thickness_A": 12.9, "surface_cell": {"a": 4.14, "b": 8.21, "gamma": 104.6}}}, "ground_state": {"method": "r²SCAN", "program": "dft", "energy_above_hull_meV_per_atom": 0, "magnetic_order": "ferromagnetic", "kind_of_order_is_decided_in_this_method": false}, "notes_on_the_results": {"notes": ["The cut breaks 18.2 Yb–Pd (3.23 Å), 12.2 Yb–Si (3.15 Å), 6.1 Pd–Pd (2.93 Å), 6.1 Pd–Si (2.45 Å) and 3.0 Si–Si (2.33 Å) bonds per nm², for the two new faces together.", "The remaining notes are on the crystal's structure and ground state.", "The magnetic order is undecided, since the lowest states are too close to rank with confidence. DFT often gives a metal weak moments that the real one lacks, so this one's may not be real."]}, "run_times": {"this_property": ["The learned potential PET-OMat, first guess at the structure, which DFT may not use (5 atoms): 7 s on 4 vCPUs (AMD EPYC).", "The learned potential PET-OMat, screening and relaxations of candidate slabs, 4 runs (at most 96 atoms): from 34 s (1 face) to 3.1 min (12 faces) on 16 vCPUs (AMD EPYC), summing to 5.0 min.", "r²SCAN relaxation in a fixed cell, 6 runs (spin-polarised, cell with vacuum, 5 steps): from 39 s (15 atoms, 81 k-points) to 2.1 min (30 atoms, 49 k-points) on 16 vCPUs (AMD EPYC), summing to 8.6 min.", "r²SCAN single point, 12 runs (spin-polarised): from 10 s (5 atoms, 14×14×14 k-mesh) to 3.1 min (30 atoms, 100 k-points, cell with vacuum) on 16 vCPUs (AMD EPYC), summing to 15 min.", "Together these used 7.6 vCPU-hours.", "These runs were for 6 cuts of its faces together."]}}